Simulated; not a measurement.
{"formula": "NaScIn2Br6", "space_group": "R3", "property": "electric field gradients and quadrupole couplings", "method": {"name": "r²SCAN+rVV10", "program": "our DFT code", "known_error": "In our tests on 74 crystals, 83 quadrupole couplings of various elements lay typically 10% from the measured ones, and within 25% four times in five, though small ones can be far off."}, "notes": ["The gradients are for atoms at rest. Vzz is the tensor's principal value of largest size. A coupling is the size of eQVzz/h, for the isotope's tabulated quadrupole moment Q (Stone, IAEA, INDC(NDS)-0833, 2021). A site's number counts its element's sites in the structure's order.", "Spin–orbit coupling is left out, which can move the gradients at and beside In. In our tests it moved some heavy elements' by next to nothing, and Bi's in Bi₂Se₃ by over half.", "The remaining notes are on the crystal's structure and ground state.", "The gap of a halide in r²SCAN+rVV10 is typically 25 to 35% too narrow, by our tests."], "structure": {"cell": {"a": 7.705, "c": 18.065}, "sites": [["Na", "3a", 0, 0, 0], ["Sc", "3a", 0, 0, 0.4968], ["In", "3a", 0, 0, 0.2663], ["In", "3a", 0, 0, 0.7702], ["Br", "9b", 0.0149, 0.4327, 0.2429], ["Br", "9b", 0.0994, 0.7379, 0.076]], "relaxed_in": "r²SCAN+rVV10", "starting_structure": "a calculated one from the Alexandria database"}, "values": {"sites": {"Na": {"Vzz_1e21_V_per_m2": 0.23, "asymmetry": 0.0, "isotope": "23Na", "quadrupole_coupling_size_MHz": 0.576, "highest_NQR_line_MHz": 0.288}, "Sc": {"Vzz_1e21_V_per_m2": 0.29, "asymmetry": 0.0, "isotope": "45Sc", "quadrupole_coupling_size_MHz": 1.54, "highest_NQR_line_MHz": 0.33}, "In1": {"Vzz_1e21_V_per_m2": 0.91, "asymmetry": 0.0, "isotope": "115In", "quadrupole_coupling_size_MHz": 17.0, "highest_NQR_line_MHz": 2.83}, "In2": {"Vzz_1e21_V_per_m2": 2.54, "asymmetry": 0.0, "isotope": "115In", "quadrupole_coupling_size_MHz": 47.5, "highest_NQR_line_MHz": 7.91}, "Br1": {"Vzz_1e21_V_per_m2": 9.67, "asymmetry": 0.34, "Vzz_axis": "towards a neighbouring Sc", "isotope": "79Br", "quadrupole_coupling_size_MHz": 72.2, "highest_NQR_line_MHz": 36.8}, "Br2": {"Vzz_1e21_V_per_m2": 8.94, "asymmetry": 0.38, "Vzz_axis": "towards a neighbouring Sc", "isotope": "79Br", "quadrupole_coupling_size_MHz": 66.7, "highest_NQR_line_MHz": 34.2}}}, "ground_state": {"method": "r²SCAN+rVV10", "program": "our DFT code", "energy_above_hull_meV_per_atom": 21, "magnetic_order": "none"}, "repeats": [{"of": "a calculation of field gradients", "report": ["Electric field gradients at Br, by VASP in r²SCAN+rVV10, for the crystal at rest. Vzz is the tensor's principal value of largest size, in 10²¹ V/m², and η its asymmetry. C_Q is the size of eQVzz/h, for ⁷⁹Br, which has spin 3/2 and Q = +308.7 mb. Every atom is held where it was in our DFT code's calculation of the field gradients.", "Br1: Vzz = +9.61 towards a neighbouring Sc and η = 0.33, so ⁷⁹Br has C_Q = 71.7 MHz and its NQR line at 36.5 MHz.", "Br2: Vzz = +8.88 towards a neighbouring Sc and η = 0.38, so ⁷⁹Br has C_Q = 66.3 MHz and its NQR line at 33.9 MHz.", "Of these sites Br1 counts, since its gradient is the largest.", "Vzz at other sites: Na +0.24, Sc +0.31, In1 +0.77, In2 +2.20.", "Spin–orbit coupling is left out, which can move the gradients at and beside In.", "In our tests in r²SCAN, gradients of over 10²¹ V/m² differed between the two codes by 2.5% in the median, and by 14% or more at one site in ten.", "The number of sites follows from the structure, which the repeat holds, so it isn't checked."]}], "notes_on_the_results": {"notes": ["By Löwdin's projections, Br1's p orbital along the axis of Vzz holds 1.78 electrons, and the two across it 1.84 each on average; Br2's p orbital along the axis of Vzz holds 1.78 electrons, and the two across it 1.84 each on average. These counts move charge from anions to cations, so they compare only between sites with like neighbours, and to about 0.03 electron. In our tests an imbalance of under 0.2 electron followed the gradient poorly."]}, "run_times": {"this_property": ["Our DFT code, r²SCAN+rVV10 single point with electric field gradients (10 atoms, 5×5×5 k-mesh): 20 s on 4 vCPUs (Intel Xeon).", "Our DFT code, r²SCAN+rVV10 single point (10 atoms, 5×5×5 k-mesh): 26 s on 4 vCPUs (Intel Xeon).", "Together these used 3.1 vCPU-minutes."]}}